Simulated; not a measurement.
{"formula": "Mn3Si2Te6", "space_group": "P-31c", "property": "relaxed structure and formation energy", "method": {"name": "r²SCAN+rVV10", "program": "dft"}, "notes": ["A learned potential took the relaxation's first steps, and DFT finished it. No distortion of lower symmetry was looked for, except any that an order of spins or orbitals brings, so the crystal may be unstable against one.", "The values with spin–orbit coupling rest on a further run, with no atom moved and the spins started along c. All the others leave it out.", "The hull is built from a list of measured and predicted phases of these elements, in the same method. Most of those were relaxed by a learned potential and then loosely by DFT, which in a few left the potential's cell as it was.", "In our tests the cohesive energies of 22 transition metals missed by 0.4 eV per atom on average, and a compound carries its elements' errors in proportion.", "A label such as Mn1 counts that element's sites, in the structure's order.", "A crystal with this formula and space group has been made, but this one began from another, predicted structure, and needn't have the same arrangement of atoms.", "Without a U, the gap in r²SCAN+rVV10 of a compound with moments on an open d shell can be several times too narrow.", "r²SCAN+rVV10 can choose the wrong magnetic order, or give one to a crystal that really has none."], "structure": {"cell": {"a": 7.08, "c": 13.991}, "sites": [["Mn", "2c", "1/3", "2/3", 0.25], ["Mn", "4f", "1/3", "2/3", 0.5081], ["Si", "4e", 0, 0, 0.1656], ["Te", "12i", 0.012, 0.3516, 0.1223]], "relaxed_in": "r²SCAN+rVV10", "before_relaxation": {"source": "a calculated one from the Materials Project", "space_group": "P-31c", "cell": {"a": 7.107, "c": 14.242}, "sites": [["Mn", "2c", "1/3", "2/3", 0.25], ["Mn", "4f", "1/3", "2/3", 0.5062], ["Si", "4e", 0, 0, 0.1662], ["Te", "12i", 0.0105, 0.3533, 0.122]]}}, "values": {"formation_energy_eV_per_atom": -0.325, "energy_above_hull_meV_per_atom": 30, "cohesive_energy_eV_per_atom": 3.51, "band_gap_eV": 0.52, "gap_is_direct": false, "least_direct_gap_eV": 0.84, "density_g_per_cm3": 5.4, "volume_Å3_per_atom": 27.6, "magnetic_order": "ferrimagnetic", "kind_of_order_is_decided_in_this_method": true, "net_moment_μB_per_formula_unit": 5.0, "formation_energy_with_spin_orbit_eV_per_atom": -0.316, "band_gap_with_spin_orbit_eV": 0.45, "dimensions_of_bonding": 3, "is_polar": false, "nearest_neighbours_Å": {"Si–Si": 2.36, "Si–Te": 2.52, "Mn–Te": 2.87}, "neighbours": {"Mn1": "6 Te at 2.88 Å [MnTe₆ octahedron, angles 85 to 96°]", "Mn2": "6 Te (3 at 2.87 and 3 at 2.90 Å) [MnTe₆ octahedron, angles 85 to 94°]", "Si": "1 Si at 2.36 Å and 3 Te at 2.52 Å [SiTe₃, with angles of 114°]", "Te": "1 Si at 2.52 Å and 3 Mn (1 at 2.87, 1 at 2.88 and 1 at 2.90 Å)"}, "shortest_distances_of_other_pairs_Å": {"Mn–Mn": 3.61}, "lowest_mixture_of_other_formulas": [{"formula": "MnSiTe3", "space_group": "R-3", "share_of_atoms": 0.682, "formation_energy_eV_per_atom": -0.293, "structure_is_by_analogy": true}, {"formula": "MnTe", "space_group": "P4/nmm", "share_of_atoms": 0.273, "formation_energy_eV_per_atom": -0.568, "structure_is_from": "our own calculations"}, {"formula": "Si", "share_of_atoms": 0.045}], "energy_above_that_mixture_meV_per_atom": 30}, "notes_on_the_results": {"notes": ["Through its 6 Te, Mn1 shares faces with 2 Mn, and corners with 6 Mn (Mn–Te–Mn 135°) and 6 Si. Through its 6 Te, Mn2 shares a face with 1 Mn, edges with 3 Mn, and corners with 3 Mn (Mn–Te–Mn 135°) and 6 Si. Through its 3 Te, Si shares corners with 9 Mn.", "The formation energy is relative to antiferromagnetic δ-Mn (lower in r²SCAN+rVV10 than its usual form), diamond Si and trigonal Te.", "The MnTe in the mixture lies 12 meV per atom below its usual form, which is in space group P6_3/mmc (COD 1537607).", "No other structure of this formula was found to lie lower.", "The band gap runs from the top of the valence bands at a point near k = (0.67, −0.33, 0.25) in the majority spin to the bottom of the conduction bands at a point near k = (0.67, −0.33, 0.48) in the other. At their nearest, the two edges' k-points lie 0.10 Å⁻¹ apart. The least direct gap within one spin lies at a point near k = (0.65, −0.3, 0.43). Here k is in the reciprocal axes of the conventional cell."], "on_the_method": {"known_error": "On compounds with a large volume per atom in our tests, it missed measured formation enthalpies by 0.06 eV per atom and volumes by 1.7% on average. Its competing phases and elements may have used any of our builds. Put on one zero, their energies agreed within 0.13 meV per atom in nine of ten, but about one magnetic run in fifty ended in another state."}}, "run_times": {"relaxation_and_ground_state": ["The learned potential PET-OMat, first guess at the structure, which DFT may not use (22 atoms): 12 s on 4 vCPUs (AMD EPYC).", "r²SCAN+rVV10 single point, 24 runs (spin-polarised): from 10 s (22 atoms, 75 k-points, light settings) to 92 s (44 atoms, 54 k-points, light settings) on 16 vCPUs, summing to 12 min.", "r²SCAN+rVV10 relaxation, 3 runs (spin-polarised): from 26 s (44 atoms, 16 k-points, 5 steps) to 29 s (22 atoms, 32 k-points, 6 steps) on 16 vCPUs, summing to 83 s.", "r²SCAN+rVV10 single point with band energies, 4 runs (22 atoms, spin-polarised): from 33 s (32 k-points, bands at 14 k-points) to 79 s (108 k-points, bands at 75 k-points) on 16 vCPUs (Intel Xeon), summing to 3.8 min.", "r²SCAN+rVV10+SOC single point with band energies (22 atoms, 32 k-points, bands at 14 k-points): 3.6 min on 16 vCPUs (Intel Xeon).", "Together these used 5.5 vCPU-hours."]}}